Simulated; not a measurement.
{"formula": "LaGaTe2", "space_group": "P2_1/m", "property": "point defect", "of": {"defect": "As on Te's site", "site": ["Te", "2e", 0.7241, 0.25, 0.9306]}, "method": {"name": "HSE06 supercell at one k-point, with the atoms held where r²SCAN+rVV10 left them after a search in PBEsol, and corrected for its size", "program": "VASP 6.6.1, with our DFT code for the band gap and the permittivities, and pydefect 0.10.1 for the correction"}, "notes": ["Only the nearest neighbours are listed, so longer bonds may be left out.", "The remaining notes are on the crystal's structure and ground state.", "The gap in r²SCAN+rVV10 is typically 20 to 30% too narrow, by our tests."], "caution": "Some of these results are doubtful; see the notes after them.", "structure": {"cell": {"a": 6.293, "b": 4.503, "c": 8.839, "beta": 110.32}, "sites": [["La", "2e", 0.1359, 0.25, 0.2919], ["Ga", "2e", 0.2663, 0.25, 0.8125], ["Te", "2e", 0.7043, 0.25, 0.4207], ["Te", "2e", 0.7241, 0.25, 0.9306]], "relaxed_in": "r²SCAN+rVV10", "starting_structure": "a calculated one from the Alexandria database"}, "values": {"host_band_gap_eV": 1.52, "stable_charges": [1, -1], "further_charges_may_be_stable": true, "transition_levels": [{"charges": "+1/-1", "above_valence_band_eV": 0.21, "below_conduction_band_eV": 1.31}]}, "ground_state": {"method": "r²SCAN+rVV10", "program": "our DFT code", "energy_above_hull_meV_per_atom": 23, "magnetic_order": "none"}, "notes_on_the_results": {"notes": ["Charges from +1 to −1 were calculated, in a supercell of 48 atoms whose images lie 11.0 Å apart. There, at one mean-value k-point, away from Γ, VASP relaxed ten defect structures with PBEsol, and then, with r²SCAN+rVV10, the best at each charge that the defect held. A relaxation stops, often at its first step in the second functional, once it is predicted to gain under 4 meV more in the first or 8 meV in the second, and that gain is counted. One that runs out of steps may have up to 50 meV left. The size correction (after Kumagai and Oba) uses a static permittivity of 20 to 39 by axis. Of two sites it is on the one that is lowest at a charge of −1, by 0.16 eV in PBEsol. Its other charges were started only there, and on another site its levels may differ.", "VASP then ran HSE06 on three of the defect's structures and on the perfect cell, with the atoms held. Those are the states that were stable in r²SCAN or might become so, and the hybrid hasn't tested any other charge. The valence-band top is the perfect cell's highest level, moved by r²SCAN's step from its k-point to the true top, and the gap of 1.5 eV is HSE06's by our DFT code. These values leave out spin–orbit coupling, which narrows the ground state's gap by 0.06 eV.", "As the Fermi level rises through the gap, the defect's charge goes from +1 to −1. (+1/−1) lies 0.21 eV above the valence-band top and 1.31 eV below the conduction-band bottom. It takes more than one electron at once, but there the charge 0 lies 0.04 eV higher, so near that a negative U isn't shown.", "Counting from the valence-band top, the study from r²SCAN+rVV10's energies, in the same gap, has (+1/−1) at 0.13 eV.", "At a charge of −1, it has 3 Ga at 2.56 to 2.84 Å, where Te had 3 Ga at 2.70 to 3.18 Å. At a charge of +1, it has 3 Ga at 2.37 to 3.02 Å, where Te had 3 Ga at 2.70 to 3.18 Å, and lies 0.4 Å off the site, and one Ga atom has moved 0.8 Å towards the defect's site.", "Much of the conduction-band bottom lies on La, whose 4f levels r²SCAN+rVV10 misplaces, so the defect's levels are less sure than usual."], "on_the_method": {"known_error": "Only two deep acceptors' levels were checked, which were 0.06 and 0.13 eV deeper than measured."}}, "run_times": {"this_property": ["Our DFT code, r²SCAN single point, 2 runs (8 atoms): 6 s (36 k-points) and 18 s (160 k-points) on 4 vCPUs (Intel Xeon).", "Our DFT code, r²SCAN single point with band energies, 4 runs (8 atoms, 36 k-points): from 8 s (bands at 20 k-points) to 18 s (bands at 110 k-points) on 4 vCPUs, summing to 52 s.", "Our DFT code, r²SCAN single point with band energies (8 atoms, 36 k-points, bands at 46 k-points): 5 s on 16 vCPUs (AMD EPYC).", "Our DFT code, HSE06 single point with band energies (8 atoms, 72 k-points, bands at 6 k-points): 4.0 min on 16 vCPUs (Intel Xeon).", "Our DFT code, r²SCAN single point with band energies (8 atoms, 96 k-points, bands at 4 k-points): 7 s on 4 vCPUs (AMD EPYC 9R45).", "Our DFT code, r²SCAN DFPT Γ-point phonons, permittivity and Born charges with their ground state (8 atoms, 96 k-points, 288-point k-mesh for the density and further k-points of its own for the field's response): 99 s on 16 vCPUs (AMD EPYC).", "pydefect, finite-size charge corrections, 11 runs: 2 to 5 s each on 4 vCPUs, summing to 36 s.", "Its runs, timed or not, include those on the perfect crystal, and the semilocal search for the defect's structures."]}}